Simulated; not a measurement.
{"formula": "C13H19BO3", "space_group": "P-1", "property": "effective masses", "method": {"name": "r²SCAN+rVV10 without spin–orbit coupling or phonons, as the bare bands' conductivity masses, averaged over each edge's carriers at 300 K", "program": "The DFT code and BoltzTraP2 26.3.1"}, "notes": ["A carrier's mass is the harmonic mean over directions.", "The distance to the next band is the least at one k-point, among the states within 0.1 eV of the edge.", "Coordinates of k are in the reciprocal axes of the conventional cell.", "The remaining notes are on the crystal's structure and ground state.", "In a crystal of molecules, the gap in r²SCAN+rVV10 was typically 35 to 45% narrower than by G₀W₀ in our tests."], "values": {"electron_mass_mₑ": 9.6, "electron_masses_by_direction_mₑ": {"at 6° from a": 4.6, "at 14° from [01−1]": 16, "at 23° from the normal to the ac plane": 31}, "electron_density_of_states_mass_mₑ": 9.8, "effective_density_of_conduction_states_at_300_K_per_cm3": 7.7e+20, "conduction_bottom_at": "zone-boundary point k = (0.5, −0.5, 0)", "distance_to_the_next_conduction_band_eV": 0.06, "hole_mass_mₑ": 6.1, "hole_masses_by_direction_mₑ": {"along a": 2.4, "at 15° from b": 18, "at 12° from the normal to the ab plane": 41}, "hole_density_of_states_mass_mₑ": 9.1, "effective_density_of_valence_states_at_300_K_per_cm3": 6.9e+20, "valence_top_at": "near k = (−0.34, 0.33, 0.32)", "distance_to_the_next_valence_band_eV": 0.0}, "structure": {"cell": {"a": 5.143, "b": 10.024, "c": 11.97, "alpha": 99.18, "beta": 95.3, "gamma": 96.73}, "sites": [["C", "2i", 0.0197, 0.2674, 0.0952], ["C", "2i", 0.0468, 0.4016, 0.1538], ["C", "2i", 0.075, 0.6315, 0.3754], ["C", "2i", 0.0822, 0.1801, 0.4899], ["C", "2i", 0.1404, 0.7755, 0.4436], ["C", "2i", 0.1857, 0.1752, 0.1235], ["C", "2i", 0.206, 0.7584, 0.9973], ["C", "2i", 0.251, 0.4473, 0.2426], ["C", "2i", 0.2949, 0.5922, 0.3041], ["C", "2i", 0.2691, 0.0809, 0.8011], ["C", "2i", 0.3847, 0.2194, 0.2134], ["C", "2i", 0.4166, 0.3544, 0.2708], ["C", "2i", 0.4352, 0.8758, 0.7481], ["H", "2i", 0.0243, 0.0811, 0.4349], ["H", "2i", 0.1426, 0.2539, 0.4359], ["H", "2i", 0.1886, 0.8471, 0.3856], ["H", "2i", 0.1081, 0.377, 0.6808], ["H", "2i", 0.0423, 0.5592, 0.4341], ["H", "2i", 0.0667, 0.0329, 0.7701], ["H", "2i", 0.1431, 0.7837, 0.0821], ["H", "2i", 0.1653, 0.0716, 0.0773], ["H", "2i", 0.3146, 0.6605, 0.2415], ["H", "2i", 0.255, 0.1718, 0.5474], ["H", "2i", 0.3195, 0.7807, 0.5022], ["H", "2i", 0.2367, 0.8203, 0.7196], ["H", "2i", 0.2653, 0.16, 0.8743], ["H", "2i", 0.3574, 0.8394, 0.9857], ["H", "2i", 0.3527, 0.1278, 0.7331], ["H", "2i", 0.3993, 0.3918, 0.929], ["H", "2i", 0.4819, 0.6097, 0.3592], ["H", "2i", 0.4216, 0.6121, 0.6615], ["H", "2i", 0.4929, 0.0841, 0.3259], ["B", "2i", 0.1778, 0.5336, 0.9038], ["O", "2i", 0.2424, 0.4064, 0.8814], ["O", "2i", 0.3167, 0.6322, 0.9911], ["O", "2i", 0.4253, 0.9854, 0.8369]], "relaxed_in": "r²SCAN+rVV10", "starting_structure": "a measured one from the Crystallography Open Database"}, "ground_state": {"method": "r²SCAN+rVV10", "program": "dft", "energy_above_hull_meV_per_atom": 148, "magnetic_order": "none"}, "notes_on_the_results": {"notes": ["The remaining notes are on the crystal's structure and ground state.", "Its volume ends 7% smaller than in the measured structure from which it began. The calculation leaves out thermal and zero-point expansion."], "on_the_method": {"known_error": "We have no test on crystals of molecules or on bands as narrow as its electrons' and holes', whose masses depend strongly on the functional, and whose real carriers often hop as small polarons."}}, "run_times": {"this_property": ["r²SCAN+rVV10 single point with band energies, 6 runs (72 atoms, 16 k-points): from 11 s (bands at 1 k-point) to 90 s (bands at 320 k-points) on 16 vCPUs (Intel Xeon), summing to 5.2 min.", "BoltzTraP2, band interpolation and Boltzmann transport (72 atoms, 6 bands, 543 irreducible k-points): 5 s on 4 vCPUs (Intel Xeon).", "Together these used 83 vCPU-minutes."]}}